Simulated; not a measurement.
{"formula": "CaIn2S4", "space_group": "Cccm", "property": "Seebeck coefficient against doping and temperature", "of": {"carriers": "holes"}, "method": {"name": "Boltzmann equation at a constant relaxation time, on HSE06's bands with spin–orbit coupling, as our own script fitted them to its levels and r²SCAN's", "program": "The DFT code and BoltzTraP2 26.3.1", "known_error": "In our only tests with gaps over 1 eV in r²SCAN, on three oxides and TiCoSb, whose gaps reach 2.2 eV, it fell short of all 14 measured coefficients, typically by a third. Our checks add no k-points between the lines that a note describes, so a value can occasionally be off by several times what they show, above all where many bands cross near an edge, as in a supercell."}, "notes": ["Each mass is that of one parabolic band with as many holes and the same conductivity or Seebeck coefficient.", "The values without an axis are for grains of all orientations side by side.", "While one sign of carrier conducts, the coefficient depends on how the relaxation time changes with energy, and not on its length. The second set of values has scattering in proportion to the density of states, which in doped crystals missed measurements by more, nearly always falling short, and sometimes had the wrong sign.", "The highest power factor is sought among the dopings of 10¹⁷ to 10²¹ per cm³ that give the coefficient the carriers' own sign, and leave the Fermi level within 0.5 eV of the gap.", "Doping only moves the Fermi level in the static crystal's bands, which is crude at 10²¹ per cm³. Phonon drag and polarons are left out, and whether the crystal can be so doped or so heated isn't calculated.", "The remaining notes are on the crystal's structure and ground state.", "The gap in r²SCAN is typically 20 to 30% too narrow, by our tests."], "values": {"net_doping_per_cm3": [1e+18, 1e+19, 1e+20, 1e+21], "seebeck_coefficient_microvolt_per_K": {"300 K": [569, 373, 195, 58], "600 K": [675, 477, 283, 114], "900 K": [732, 534, 338, 158]}, "seebeck_coefficient_with_scattering_by_density_of_states_microvolt_per_K": {"300 K": [484, 289, 117, 25], "600 K": [595, 398, 208, 59], "900 K": [658, 460, 265, 93]}, "seebeck_coefficient_by_axis_microvolt_per_K": {"a": {"300 K": [564, 368, 192, 69], "600 K": [679, 481, 289, 121], "900 K": [738, 540, 343, 161]}, "b": {"300 K": [557, 361, 182, 48], "600 K": [660, 462, 268, 104], "900 K": [720, 522, 326, 150]}, "c": {"300 K": [598, 403, 222, 65], "600 K": [696, 498, 302, 123], "900 K": [747, 548, 351, 165]}}, "conductivity_over_relaxation_time_1e18_per_ohm_m_s": {"300 K": [0.033, 0.33, 3.1, 24], "600 K": [0.027, 0.27, 2.6, 22], "900 K": [0.023, 0.23, 2.2, 19]}, "conductivity_over_relaxation_time_by_axis_1e18_per_ohm_m_s": {"a": {"300 K": [0.019, 0.19, 1.8, 15], "600 K": [0.016, 0.16, 1.6, 14], "900 K": [0.014, 0.14, 1.4, 12]}, "b": {"300 K": [0.054, 0.54, 5.0, 32], "600 K": [0.041, 0.4, 3.9, 29], "900 K": [0.031, 0.31, 3.1, 25]}, "c": {"300 K": [0.024, 0.24, 2.6, 26], "600 K": [0.025, 0.25, 2.5, 23], "900 K": [0.022, 0.22, 2.2, 20]}}, "fermi_level_below_the_valence_band_top_eV": {"300 K": [-0.1, -0.04, 0.03, 0.16], "600 K": [-0.27, -0.15, -0.02, 0.14], "900 K": [-0.47, -0.29, -0.11, 0.11]}, "conductivity_mass_in_electron_masses": {"300 K": [0.86, 0.87, 0.9, 1.2], "600 K": [1.0, 1.0, 1.1, 1.3], "900 K": [1.2, 1.3, 1.3, 1.5]}, "seebeck_mass_in_electron_masses": {"300 K": [1.8, 1.8, 2.0, 2.0], "600 K": [2.0, 2.0, 2.1, 2.1], "900 K": [2.1, 2.1, 2.1, 2.2]}, "highest_power_factor_over_relaxation_time_1e10_W_per_m_K2_s": {"300 K": 14, "600 K": 31, "900 K": 47}, "doping_at_that_power_factor_per_cm3": {"300 K": 3e+20, "600 K": 5e+20, "900 K": 9e+20}, "seebeck_coefficient_at_that_power_factor_microvolt_per_K": {"300 K": 133, "600 K": 159, "900 K": 163}, "gap_of_these_bands_eV": 3.11}, "structure": {"cell": {"a": 6.544, "b": 10.208, "c": 10.259}, "sites": [["Ca", "4a", 0, 0, 0.25], ["In", "8l", 0.0036, 0.2813, 0], ["S", "8k", 0.25, 0.25, 0.1818], ["S", "8l", 0.2117, 0.9292, 0]], "relaxed_in": "r²SCAN", "starting_structure": "a calculated one from the Open Quantum Materials Database"}, "ground_state": {"method": "r²SCAN", "program": "dft", "energy_above_hull_meV_per_atom": 41, "magnetic_order": "none"}, "notes_on_the_results": {"notes": ["The bands are r²SCAN's, corrected by a fit to HSE06's own levels at 37 k-points. Near the edges the fit misses a point that is left out of it by about 5 meV, on average.", "The bands have a gap of 3.11 eV, against a gap of 2.61 eV in r²SCAN with spin–orbit coupling.", "Within 0.3 eV of their top, the valence bands have maxima at a point near k = (0, 0, 0.39) (2 valleys), at a point near k = (0, 0.42, 0) (2 valleys, 0.06 eV lower) and at a point near k = (0.03, 0.11, 0) (2 valleys, 0.19 eV lower). Here k is in the reciprocal axes of the conventional cell. Valleys with a barrier of under 15 meV between them count as one. Where two bands cross, the interpolation can make the crossing look like a valley.", "The sums count the calculated bands' states within 1.2 eV of the band edges, with BoltzTraP2's limit on the Fermi function's argument (fd._FD_XMAX) set to 60. For the second set, our script finds the mean squared velocity at each energy in bins of 0.005 meV, on up to eight randomly shifted k-meshes.", "BoltzTraP2 interpolated the bands from 548 k-points that symmetry leaves distinct, and misses further points near the edges by about 1 meV. The crystal's lattice planes lie up to 10.3 Å apart, so each k-point near a band edge was put on a line of 12 across the zone, at right angles to those planes. As a check, the sums were repeated with lines of half as many, and with a Fourier series that is smoother from one line to the next, each time with other random shifts. That changes the given tables of Seebeck coefficients and conductivities by 2% or less, with a coefficient's size taken as at least 86 μV/K and at most 500."]}, "run_times": {"this_property": ["r²SCAN+SOC single point with band energies, 6 runs (14 atoms, 32 k-points): from 8 s (bands at 7 k-points) to 1.8 min (bands at 98 k-points) on 16 vCPUs, summing to 4.9 min.", "Gaussian-process model of a hybrid's correction to the bands, 3 runs: 2 to 3 s each on 4 vCPUs (Intel Xeon), summing to 7 s.", "HSE06+SOC single point with band energies, 2 runs (14 atoms, 16 k-points, light settings): 97 s (bands at 18 k-points) and 2.5 min (bands at 12 k-points) on 16 vCPUs.", "r²SCAN+SOC single point with band energies, 3 runs (14 atoms, 32 k-points, bands at 98 k-points): 92 s to 1.9 min each on 16 vCPUs (Intel Xeon), summing to 5.2 min.", "BoltzTraP2, band interpolation and Boltzmann transport, 3 runs (14 atoms, 13 bands): from 13 s to 19 s (both of those: 548 irreducible k-points) on 4 vCPUs, summing to 49 s.", "BoltzTraP2, band interpolation and search for valleys (14 atoms, 13 bands, 260 irreducible k-points): 4 s on 4 vCPUs (AMD EPYC).", "Together these used 3.9 vCPU-hours."]}}